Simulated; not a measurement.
{"material": "amorphous In₈₄Sn₆Ga₅Zn₅ oxide", "family": "amorphous oxide semiconductors", "design": {"base": "In", "second": "Sn", "second_percent": 6, "third": "Zn", "third_percent": 5, "fourth": "Ga", "fourth_percent": 5}, "nominal_atomic_percent": {"Ga": 2.0, "In": 33.53, "O": 60.08, "Sn": 2.4, "Zn": 2.0}, "method": "One cell of this glass, which learned potentials quenched from the melt and DFT then relaxed. One cell's values scatter about the glass's. Springs kept the hot anions from pairing. So fast a quench leaves more disorder than a real glass has, and the composition may really crystallise or unmix. VASP then calculated the cells in r²SCAN+rVV10 at one k-point, without spin. A learned potential proposes how the ions follow a strain or a field, and directions in which it slides are pinned. That can leave one cell's modulus a fifth too high. The moduli are Voigt's averages, an upper bound. Neighbours are counted within 1.32 times the cation's usual distance to its three nearest anions, and their means are over the cations. The mean bond length averages each kind of bond's median. The formation energy is from the elements' crystals and molecules, with no correction. The electrons' responses are plain r²SCAN's. The spectrum is of independent electrons on a finer mesh, with the empty bands raised by HSE06's shift. Tauc's line is fitted where α is 30,000 to 200,000 per cm, and no gap is given where it ends well below the cells' lowest transitions. The index is at 633 nm, from ε∞ in a finite field, with that spectrum's dispersion.", "check_against_measurements": {"summary": "Against measurements on dense films and bulk glasses of oxides and oxynitrides, this method's mean error, and its root-mean-square error in a change, were: density 1% low and 5% (45 cases); Young's modulus 18% low and 21% (29 cases); index 1% high and 3% (34 cases); dielectric constant κ 3% low and 37% (76 cases); Tauc gap 13% low and 23% (31 cases, and 1 with no value). Over amorphous materials of all sorts, they were 1% high and 2% for 50 bond lengths, and 1% high and 13% for 53 coordination numbers. No formation energy or thermal conductivity was compared.", "properties": {"density": {"bar": "met", "least_change_taken_as_resolved": "12%"}, "Young's modulus": {"bar": "missed, with an error in a change of 21% (23% among films), against a bar of 11% and 64% for predicting no change", "least_change_taken_as_resolved": "26%"}, "refractive index": {"bar": "missed, with an error in a change of 4.1% among films, against a bar of 3.5% and 19% for predicting no change", "least_change_taken_as_resolved": "7%"}, "dielectric constant κ": {"bar": "missed, with an error in a change of 37% (45% among films), against a bar of 15% and 90% for predicting no change", "least_change_taken_as_resolved": "57%"}, "mean bond length": {"bar": "missed, with an error in a change of 2.7% among films, against a bar of 2% and 22% for predicting no change", "least_change_taken_as_resolved": "4%"}, "mean coordination number": {"bar": "missed, with an error in a change of 13% (15% among films), against a bar of 10% and 69% for predicting no change", "least_change_taken_as_resolved": "17%"}}}, "atoms_in_the_cell": {"Ga": 2, "In": 34, "O": 60, "Sn": 2, "Zn": 2}, "density_g_per_cm3": 6.821, "youngs_modulus_gpa": 105.978, "mean_coordination": 5.575, "mean_bond_length_angstrom": 2.15, "formation_energy_ev_per_atom": -1.77, "bulk_modulus_gpa": 113.674, "shear_modulus_gpa": 39.408, "failures": [], "structure_from_the_learned_potential": {"cubic_cell_side_angstrom": 10.929, "positions_angstrom": {"Ga": [[6.553, 5.081, 3.707], [0.062, 5.69, 3.003]], "In": [[3.515, 8.817, 7.94], [8.317, 0.173, 1.73], [4.153, 2.413, 7.478], [9.514, 1.881, 7.445], [4.156, 5.137, 9.925], [6.857, 5.376, 0.748], [8.818, 7.948, 3.844], [4.296, 2.891, 1.8], [9.42, 2.489, 10.737], [9.62, 8.92, 6.957], [4.412, 10.62, 2.319], [3.752, 5.934, 6.885], [6.681, 2.895, 9.603], [3.046, 5.158, 3.73], [1.115, 1.585, 2.34], [0.281, 9.055, 1.74], [1.367, 2.91, 5.299], [3.537, 0.228, 4.992], [5.559, 8.04, 5.017], [6.005, 0.028, 10.587], [9.277, 3.228, 3.052], [10.657, 10.62, 9.941], [9.242, 5.25, 9.091], [0.946, 7.187, 9.189], [1.341, 3.821, 8.464], [7.039, 4.759, 6.903], [6.393, 7.604, 8.209], [2.565, 1.107, 10.345], [1.416, 10.891, 7.418], [1.735, 7.896, 5.033], [6.445, 1.881, 4.649], [9.385, 0.248, 4.7], [10.361, 5.611, 6.051], [6.708, 10.76, 7.224]], "O": [[0.197, 5.617, 7.973], [5.803, 6.433, 6.497], [4.971, 1.569, 3.257], [5.378, 3.859, 0.144], [9.948, 1.623, 1.563], [4.038, 9.01, 1.103], [10.792, 3.823, 9.968], [2.286, 2.7, 0.942], [4.375, 6.961, 8.718], [10.913, 3.291, 6.782], [5.165, 1.121, 6.14], [3.122, 2.88, 9.203], [2.477, 3.166, 3.626], [6.626, 3.89, 5.114], [5.411, 4.09, 8.197], [3.689, 6.857, 4.896], [7.943, 1.15, 6.174], [6.475, 10.136, 1.623], [7.269, 6.386, 9.626], [7.49, 7.335, 1.226], [7.54, 4.288, 2.403], [8.087, 1.45, 3.476], [10.21, 7.271, 2.482], [6.946, 6.886, 3.966], [0.869, 1.254, 8.995], [9.65, 9.911, 3.031], [5.896, 1.093, 8.75], [9.135, 0.98, 9.254], [10.796, 1.894, 4.121], [2.469, 1.467, 6.35], [8.207, 3.448, 8.071], [4.341, 0.965, 0.546], [1.908, 8.341, 2.948], [2.843, 4.11, 6.683], [1.036, 10.888, 0.692], [7.386, 1.528, 0.27], [1.999, 5.725, 1.966], [8.152, 9.337, 5.344], [6.34, 8.945, 10.075], [8.59, 6.126, 7.14], [2.17, 7.324, 7.287], [4.579, 6.458, 0.669], [5.428, 9.106, 7.0], [4.926, 9.776, 4.196], [4.889, 4.678, 2.951], [2.482, 9.626, 6.051], [10.523, 7.779, 5.471], [1.163, 5.729, 4.614], [9.562, 5.018, 4.241], [2.106, 5.403, 9.923], [8.055, 9.074, 8.273], [8.158, 4.136, 10.588], [1.42, 8.075, 0.113], [0.275, 9.195, 8.448], [10.409, 0.044, 6.52], [2.497, 0.263, 3.191], [9.887, 7.043, 9.993], [10.77, 4.208, 1.943], [3.098, 10.577, 8.803], [9.342, 9.62, 0.333]], "Sn": [[8.274, 8.109, 10.425], [2.866, 7.428, 1.313]], "Zn": [[1.215, 4.377, 0.544], [5.773, 8.212, 0.967]]}}, "structure_relaxed_by_dft": {"cubic_cell_side_angstrom": 10.935, "positions_angstrom": {"Ga": [[6.564, 5.09, 3.711], [0.069, 5.692, 3.007]], "In": [[3.518, 8.825, 7.948], [8.32, 0.174, 1.732], [4.161, 2.408, 7.484], [9.522, 1.884, 7.448], [4.163, 5.147, 9.935], [6.861, 5.382, 0.748], [8.819, 7.959, 3.836], [4.293, 2.894, 1.795], [9.425, 2.489, 10.741], [9.625, 8.92, 6.96], [4.425, 10.635, 2.32], [3.75, 5.94, 6.885], [6.682, 2.897, 9.611], [3.049, 5.159, 3.733], [1.114, 1.582, 2.342], [0.28, 9.067, 1.742], [1.367, 2.915, 5.3], [3.534, 0.229, 4.997], [5.561, 8.048, 5.024], [6.005, 0.028, 10.588], [9.282, 3.228, 3.055], [10.658, 10.627, 9.946], [9.248, 5.251, 9.098], [0.947, 7.191, 9.193], [1.339, 3.822, 8.469], [7.04, 4.764, 6.916], [6.399, 7.612, 8.215], [2.562, 1.11, 10.349], [1.413, 10.897, 7.418], [1.735, 7.902, 5.039], [6.447, 1.887, 4.653], [9.388, 0.252, 4.702], [10.362, 5.614, 6.056], [6.715, 10.769, 7.231]], "O": [[0.197, 5.623, 7.976], [5.809, 6.441, 6.499], [4.988, 1.579, 3.246], [5.378, 3.86, 0.144], [9.957, 1.618, 1.564], [4.037, 9.017, 1.122], [10.8, 3.821, 9.973], [2.286, 2.699, 0.936], [4.382, 6.961, 8.727], [10.914, 3.304, 6.783], [5.163, 1.123, 6.138], [3.121, 2.874, 9.2], [2.476, 3.164, 3.618], [6.635, 3.894, 5.124], [5.412, 4.095, 8.205], [3.689, 6.869, 4.892], [7.947, 1.156, 6.18], [6.479, 10.142, 1.623], [7.27, 6.383, 9.634], [7.515, 7.34, 1.235], [7.555, 4.294, 2.4], [8.088, 1.451, 3.478], [10.227, 7.278, 2.487], [6.95, 6.903, 3.962], [0.861, 1.265, 8.99], [9.657, 9.914, 3.037], [5.892, 1.099, 8.745], [9.135, 0.974, 9.253], [10.799, 1.895, 4.131], [2.463, 1.47, 6.358], [8.212, 3.449, 8.076], [4.345, 0.969, 0.539], [1.903, 8.335, 2.952], [2.855, 4.103, 6.681], [1.039, 10.892, 0.686], [7.396, 1.523, 0.261], [2.004, 5.728, 1.967], [8.149, 9.34, 5.351], [6.344, 8.947, 10.084], [8.593, 6.141, 7.149], [2.169, 7.33, 7.298], [4.59, 6.463, 0.676], [5.427, 9.119, 7.009], [4.929, 9.783, 4.2], [4.893, 4.674, 2.958], [2.486, 9.63, 6.056], [10.532, 7.779, 5.472], [1.167, 5.715, 4.63], [9.557, 5.015, 4.249], [2.111, 5.406, 9.918], [8.065, 9.081, 8.283], [8.165, 4.141, 10.599], [1.422, 8.072, 0.116], [0.279, 9.199, 8.456], [10.413, 0.036, 6.523], [2.498, 0.261, 3.191], [9.892, 7.05, 9.995], [10.789, 4.192, 1.953], [3.103, 10.597, 8.805], [9.35, 9.627, 0.339]], "Sn": [[8.278, 8.117, 10.437], [2.871, 7.438, 1.322]], "Zn": [[1.219, 4.381, 0.542], [5.777, 8.215, 0.986]]}}, "run_times": ["melt and quench on the learned potential PET-MAD-S 1.6, 6 runs (100 to 103 atoms): 2,657 to 8,429 s each on 16 vCPUs (AMD EPYC, Intel Xeon).", "r²SCAN+rVV10 relaxation in VASP, 6 runs (100 to 103 atoms): 1,299 to 7,542 s each on 16 vCPUs (AMD EPYC).", "r²SCAN response to a field in VASP, 4 runs (100 to 103 atoms): 1,310 to 2,766 s each on 16 vCPUs (AMD EPYC, Intel Xeon).", "r²SCAN+rVV10 force constants in VASP, 4 runs (100 to 103 atoms): 1,397 to 3,108 s each on 16 vCPUs (AMD EPYC, Intel Xeon).", "r²SCAN+rVV10 elastic constants in VASP, 6 runs (100 to 103 atoms): 2,253 to 4,433 s each on 16 vCPUs (AMD EPYC).", "HSE06 levels in VASP, 4 runs (100 to 103 atoms): 277 to 334 s each on 16 vCPUs (AMD EPYC, Intel Xeon).", "r²SCAN optical spectrum in VASP, 4 runs (100 to 103 atoms): 1,288 to 3,027 s each on 16 vCPUs (AMD EPYC, Intel Xeon)."]}